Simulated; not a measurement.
{"formula": "MgMoO4", "space_group": "P2/c", "property": "point defect", "of": {"defect": "Nb on Mo's site"}, "method": {"name": "DD-RSH-CAM supercell at one k-point, with the atoms held where r²SCAN left them after a search in PBEsol, and corrected for its size", "program": "VASP 6.6.1, with our DFT code for the band gap and the permittivities, and pydefect 0.10.1 for the correction", "known_error": "Four deep acceptors' levels were 0.4 to 1.2 eV deeper than measured."}, "notes": ["Charges from +3 to −1 were calculated, in a supercell of 96 atoms whose images lie 11.0 Å apart. There, at one mean-value k-point, away from Γ, VASP relaxed 16 defect structures with PBEsol, and then, with r²SCAN, the best at each charge that the defect held. A relaxation stops, often at its first step in the second functional, once it is predicted to gain under 4 meV more in the first or 8 meV in the second, and that gain is counted. One that runs out of steps may have up to 50 meV left. The size correction (after Kumagai and Oba) uses a static permittivity of 11.3 to 19.8 by axis.", "VASP then ran DD-RSH-CAM on five of the defect's structures and on the perfect cell, with the atoms held. Those are the states that were stable in r²SCAN or might become so, with any other spin that lay lowest in PBEsol but that neither of the two could hold, and the hybrid hasn't tested any other charge. The valence-band top is the perfect cell's highest level, moved by r²SCAN's step from its k-point to the true top, and the gap of 5.1 eV is DD-RSH-CAM's by our DFT code. DD-RSH-CAM's share of exact exchange falls from 100% at short range to 22% at long range, which is the inverse of the crystal's electronic permittivity, and is half way between at 0.3 Å. Where a band edge is made of d levels whose shell isn't full, DD-RSH-CAM's gap can be far too wide: by 1 to 3 eV in the monoxides from MnO to NiO (Liu et al., 2020, J. Phys.: Condens. Matter 32, 015502). In our tests it is 0.7 eV too wide in TiO₂, whose shell is empty, and in LiCoO₂, whose cobalt has no moment, it is 6.5 eV where HSE06 gives 4.2.", "Where Nb has a partly filled d or f shell, its levels are less sure, since its structures and spins come from semilocal functionals, and a hybrid too can misplace such a shell.", "This Nb has no valence electron left to give once the defect's charge is −1, so at +3 the further holes are on the host's atoms. Only the nearest neighbours are listed, so longer bonds may be left out.", "The remaining notes are on the crystal's structure and ground state.", "The gap in r²SCAN is typically 20 to 30% too narrow, by our tests."], "caution": "Some of these results are doubtful; see the notes after them.", "values": {"host_band_gap_eV": 5.05, "stable_charges": null, "transition_levels": [{"charges": "+3/0", "above_valence_band_eV": null, "below_conduction_band_eV": null}, {"charges": "0/-1", "above_valence_band_eV": 2.14, "below_conduction_band_eV": 2.91}]}, "structure": {"cell": {"a": 4.691, "b": 5.701, "c": 4.884, "beta": 89.98}, "sites": [["Mg", "2e", 0, 0.177, 0.25], ["Mo", "2f", 0.5, 0.6895, 0.25], ["O", "4g", 0.2438, 0.1217, 0.5975], ["O", "4g", 0.2836, 0.3931, 0.0591]], "relaxed_in": "r²SCAN", "starting_structure": "a calculated one from the Materials Cloud three-dimensional crystals database, as copied in the data set Massive Atomic Diversity"}, "ground_state": {"method": "r²SCAN", "program": "our DFT code", "energy_above_hull_meV_per_atom": 6, "magnetic_order": "none"}, "notes_on_the_results": {"notes": ["The study in r²SCAN has these doubts. The closed shell at a charge of +1 came out unstable beside a stable open one, from whose structure it wasn't started. So a lower form or spin of it may have been missed, and its energy and levels aren't settled. The hybrid ran only on its structures, so a level beside a charge of +1 isn't settled here either.", "As the Fermi level rises through the gap, the defect's charge seems to go from +3 to 0, then −1. (+3/0) isn't settled, and came out 1.42 eV above the valence-band top and 3.64 eV below the conduction-band bottom. It takes more than one electron at once (negative U), and there the charge +2 lies 0.25 eV higher and +1 lies 0.86 eV higher. (0/−1) lies 2.14 eV above the valence-band top and 2.91 eV below the conduction-band bottom.", "Counting from the valence-band top, the study from r²SCAN's energies, in HSE06's gap of 3.9 eV, has (+3/0) at 0.58 eV; (0/−1) at 1.15 eV. That puts (+3/0) 3.36 eV and (0/−1) 2.79 eV below HSE06's conduction-band bottom. Not all of that study's levels are settled.", "At a charge of −1, it has 6 O at 1.86 to 2.25 Å, where Mo had 6 O at 1.78 to 2.18 Å. At a charge of 0, with one unpaired electron and 75% of the atoms' spin on one O, it has 6 O at 1.86 to 2.23 Å, where Mo had 6 O at 1.78 to 2.18 Å. At a charge of +3, it has 5 O at 1.86 to 2.13 Å, where Mo had 4 O at 1.78 to 1.88 Å (of which 1 O is now 2.30 Å away), and lies 0.5 Å off the site, and one O atom has moved 1.7 Å off its site, and two O have formed a bond of 1.45 Å.", "At a charge of +3, DD-RSH-CAM leaves a force of 2.1 eV/Å, net of any in the perfect cell, on an atom, so that state might gain up to some tenths of an eV by relaxing.", "The remaining notes are on the crystal's structure and ground state.", "The crystal lies 6 meV per atom above another structure of this formula, a measured one (COD 2300504) in space group C2/m."]}, "run_times": {"this_property": ["Our DFT code, r²SCAN DFPT permittivity and Born charges with their ground state (12 atoms, 108 k-points, further k-points of its own for the field's response): 8 s on 16 vCPUs (AMD EPYC).", "Our DFT code, RPA@r²SCAN dielectric matrix at one q-point with its ground state (12 atoms, 4 k-points, 1,172 empty bands, 150 eV screening cutoff): 23 s on 16 vCPUs (Intel Xeon).", "Our DFT code, DD-RSH-CAM single point (12 atoms, 72 k-points): 32 s on 16 vCPUs (AMD EPYC).", "Our DFT code, DD-RSH-CAM's screened stand-in single point with band energies (12 atoms, 72 k-points, bands at 5 k-points): 69 s on 16 vCPUs (AMD EPYC).", "Our DFT code, r²SCAN single point (12 atoms, 72 k-points): 7 s on 4 vCPUs (AMD EPYC).", "Our DFT code, HSE06 single point with band energies (12 atoms, 72 k-points, bands at 5 k-points): 58 s on 16 vCPUs (AMD EPYC).", "Our DFT code, r²SCAN single point with band energies (12 atoms, 160 k-points, bands at 4 k-points): 10 s on 4 vCPUs (AMD EPYC).", "Our DFT code, r²SCAN DFPT Γ-point phonons, permittivity and Born charges with their ground state (12 atoms, 108 k-points, further k-points of its own for the field's response): 21 s on 16 vCPUs (Intel Xeon).", "pydefect, finite-size charge corrections, 21 runs: 2 to 3 s each on 4 vCPUs, summing to 49 s.", "Its runs, timed or not, include those on the perfect crystal, and the semilocal search for the defect's structures."]}}